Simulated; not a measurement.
{"material": "amorphous Y₅₁Zr₂₉Lu₁₂Ti₈ oxide", "nominal_atomic_percent": {"Lu": 4.47, "O": 62.76, "Ti": 2.98, "Y": 18.99, "Zr": 10.8}, "how_its_cells_were_made": "The learned potential PET-MAD-S 1.6 cooled 6 melts of about 102 atoms (starting temperature 4000 to 4300 K) at 91 to 270 K/ps, with its pressure corrected to DFT's, to 45% of their starting temperature, and then to 300 K in a few ps. VASP, in r²SCAN+rVV10 without spin, then relaxed each glass's atoms and volume at 0 K. Springs kept the hot anions from pairing. So fast a quench leaves more disorder than a real glass has, and the composition may really crystallise or unmix.", "cell": "Number 2 of 6. One cell's values scatter about the glass's.", "atoms_in_the_cell": {"Lu": 4, "O": 64, "Ti": 3, "Y": 20, "Zr": 11}, "structure": {"method": "A learned potential's quench, last relaxed in r²SCAN+rVV10 by our DFT code.", "cubic_cell_side_angstrom": 11.025, "positions_angstrom": {"Lu": [[4.06, 8.08, 6.21], [1.56, 6.2, 4.57], [9.55, 6.17, 8.1], [10.55, 3.72, 2.45]], "O": [[7.8, 2.57, 10.23], [9.89, 10.57, 0.7], [1.18, 2.86, 8.9], [2.74, 0.34, 4.82], [10.17, 4.1, 7.7], [6.08, 4.51, 5.17], [2.58, 7.35, 2.72], [5.21, 6.33, 7.22], [7.86, 10.56, 8.23], [3.87, 2.83, 5.01], [5.18, 7.66, 1.37], [10.35, 2.72, 4.46], [4.07, 1.54, 2.42], [9.64, 5.78, 2.62], [8.66, 9.33, 4.44], [10.96, 7.93, 3.82], [5.28, 5.18, 10.04], [4.14, 9.11, 4.1], [8.59, 5.3, 9.82], [2.66, 0.89, 10.84], [6.61, 6.87, 3.81], [8.38, 0.34, 2.95], [7.06, 10.84, 0.04], [5.7, 8.21, 9.26], [8.05, 1.77, 6.25], [7.84, 8.65, 1.88], [5.29, 10.28, 2.09], [10.36, 8.02, 8.83], [1.41, 4.88, 2.86], [1.32, 2.29, 2.49], [8.0, 3.71, 3.43], [2.0, 8.05, 5.77], [4.83, 10.04, 7.28], [1.18, 6.22, 8.69], [10.61, 8.03, 1.11], [4.49, 9.83, 10.91], [2.72, 1.01, 7.85], [5.13, 0.92, 9.4], [0.99, 10.17, 8.67], [7.27, 5.66, 1.45], [2.44, 10.3, 2.27], [3.22, 4.55, 8.04], [8.69, 5.99, 5.02], [5.16, 2.75, 7.42], [10.01, 2.22, 0.98], [2.98, 8.21, 8.17], [2.64, 5.04, 0.15], [8.01, 8.11, 10.23], [10.99, 10.73, 3.33], [6.55, 1.98, 1.59], [10.77, 9.38, 6.26], [7.69, 5.09, 7.29], [0.31, 1.2, 6.4], [8.1, 7.64, 7.2], [4.51, 2.79, 0.11], [4.92, 4.25, 2.4], [1.76, 4.31, 5.77], [5.56, 0.5, 4.5], [3.73, 6.08, 5.03], [6.22, 8.44, 5.8], [10.21, 1.08, 9.15], [2.48, 7.9, 10.99], [11.01, 6.54, 6.42], [10.69, 4.86, 0.42]], "Ti": [[4.09, 11.02, 3.43], [7.98, 5.51, 3.18], [0.74, 1.03, 8.13]], "Y": [[6.34, 3.94, 0.45], [9.52, 0.52, 5.0], [6.71, 6.19, 9.0], [1.58, 9.5, 4.21], [3.39, 6.35, 9.56], [6.55, 9.28, 3.71], [4.68, 6.27, 3.02], [8.81, 3.73, 5.83], [5.88, 2.67, 3.67], [1.2, 6.38, 1.13], [7.04, 1.63, 8.4], [0.91, 0.61, 1.23], [3.01, 3.47, 1.61], [1.52, 2.29, 4.72], [9.63, 9.89, 9.58], [9.94, 3.33, 9.99], [3.34, 10.24, 9.12], [3.54, 2.63, 9.22], [9.07, 6.57, 0.52], [4.33, 0.97, 6.34]], "Zr": [[1.15, 4.53, 7.66], [9.72, 9.31, 2.4], [5.0, 0.8, 0.5], [8.32, 1.06, 1.13], [6.64, 9.13, 7.74], [0.98, 8.23, 7.67], [4.29, 4.37, 6.25], [6.81, 6.38, 5.87], [3.47, 8.76, 1.42], [9.74, 7.91, 5.4], [6.46, 8.9, 0.25]]}}, "density": {"method": "The volume that VASP's r²SCAN+rVV10 gave after the learned potential's quench.", "known_error": "It was 4% from the measured density (root mean square) in 45 oxide glasses and dense films.", "g_per_cm3": 5.76}, "thermal_conductivity": {"method": "Calculated by the harmonic theory of Allen and Feldman, in r²SCAN+rVV10 without spin, by our plane-wave PAW DFT code. That relaxed the cell's atoms again at its volume, to 0.003 eV/Å, and found its force constants by perturbation theory, at 500 eV and Γ. They were interpolated to 4×4×4 wavevectors, with the long-ranged forces of the Born charges. A mode's diffusivity sums its couplings to the others by the heat flux, and we gave that sum's delta function a Gaussian's standard deviation of 1.1 meV, which is four spacings of the lower half of the modes. The modes have Bose–Einstein statistics, and the structure is frozen at every temperature. Anharmonicity, the long free paths of sound waves, any electrons' heat and a film's interfaces are left out.", "known_error": "It usually reads low, and it failed its check on films. For about 55 bulk oxide glasses at room temperature, it gave a median 0.8 of the measured value, and 0.65 to 1.1 for eight in ten. About a quarter of those were measured as diffusivities, which we multiplied by our own heat capacities. For 19 oxide and nitride films the median was 0.8 too, but that range was 0.5 to 1.6, and it predicted the changes between one laboratory's films no better than assuming none. In–Zn and In–Ga–Zn oxides read 0.45 to 0.75, and no oxide of Hf or Zr could be checked. Other temperatures are nearly unchecked, and the cold values can be much lower still, as Si₃N₄'s was at 100 K.", "at_300_k_w_per_m_k": 0.965, "along_x_y_and_z_at_300_k_w_per_m_k": [0.975, 0.97, 0.951], "by_temperature_w_per_m_k": {"100 K": 0.485, "150 K": 0.677, "200 K": 0.811, "250 K": 0.903, "300 K": 0.965, "400 K": 1.04, "500 K": 1.08, "600 K": 1.1}}, "dielectric_response": {"method": "Perturbation theory in r²SCAN+rVV10 by our DFT code, on a shifted 2×2×2 mesh, with the ions' part from the harmonic modes at Γ. One soft mode can dominate that part in a cell.", "known_error": "These weren't themselves checked against measurements. In 356 oxide cells both constants were a median 2% above those of a method in VASP, whose static constant erred by about 25% against measured oxides. That one was 1.6 to 1.8 times too high for five of nine films with much La or Zr, and only 0.4 to 0.6 of the four highest measured constants, those of Nb₂O₅, SrTa₂O₆, LaLuO₃ and a bismuth borate.", "electronic_dielectric_constant": 4.29, "static_dielectric_constant": 20.9, "mean_born_charges_e": {"Lu": 3.68, "O": -2.46, "Ti": 4.39, "Y": 3.85, "Zr": 4.77}}, "notes_on_the_results": {"remarks": ["1 of the 6 melts showed Bragg peaks at first, and ended amorphous only when cooled again, faster."]}, "run_times": ["r²SCAN+rVV10 relaxation, perturbation theory with a field and Allen–Feldman sums in our DFT code (102 atoms): 772 s on 16 vCPUs (AMD EPYC)."]}